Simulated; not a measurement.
{"formula": "Al8SbAs7", "space_group": "F-43m", "property": "a dopant's or impurity's charge states, levels and formation energy", "of": {"defect": "Cu on Al's site", "site": ["Al", "16e", 0.13, 0.13, 0.13]}, "series": ["Guests on Al's site in Al8SbAs7 (F-43m)", "Cu on Al's site in different crystals"], "results": {"r²SCAN": {"method": {"name": "r²SCAN supercell at one k-point, searched from several starting structures in PBEsol, corrected for its size, and set against HSE06's band edges, with the energies of the states that are stable or nearly so from a larger supercell of 128 atoms at four k-points", "program": "VASP 6.6.1 for the supercells and the alignment of the band edges, and our DFT code for the host's permittivities, gap in HSE06 and competing phases, with our own scripts for the search, the relaxations and the size correction", "known_error": "As it's run here, against 45 measured levels of 3d metals on a site (19 in Si or Ge), this method was 0.21 eV off on average, or 17% of the gap (101% at worst), and mostly too high, where guessing mid-gap is 24% off. Any that it didn't find in the gap (8) count as at its edge. That missed our pass mark, since it often mistook the change from one guest to another. As it's run here, 30 levels of 3d metals were 0.19 eV from measured ones on average, or 22% of their mean depth, and mostly too high. Any that it didn't find in the gap (1) count as at its edge. The tests of the method as it's run here weren't blind: the calculation, and our rules for which values count, were refined after results on those cases had been seen, though nothing was fitted to them. With earlier builds and no larger supercell, a blind test passed our mark on 28 levels of Ti to Cu, nearly all in tetrahedral semiconductors, whose depths were 0.18 eV from measured ones on average (21% of the mean depth), though both in gaps of over 3.5 eV were 0.8 eV too high. Localised holes have come out as much as 0.8 eV too deep, which for Zn in Ga₂O₃ was 108% of the measured depth. Formation energies were checked only for 8 interstitial 3d metals in Si, and were 0.43 eV (16%) from measured ones on average, and mostly too low.", "formation_energies": "They are VASP's, all raised by 0.04 eV, which is our DFT code's difference from it on single points at a charge of −2, each with its own elements. That is because VASP's PAW files here are lighter."}, "values": {"host_band_gap_in_HSE06_eV": 1.65, "stable_charges": [0, -1, -2], "further_charges_may_be_stable": true, "transition_levels": [{"charges": "0/-1", "above_valence_band_eV": null, "below_conduction_band_eV": null}, {"charges": "-1/-2", "rests_on": "the carrier's orbital in the distorted cell without it, which avoids self-interaction", "above_valence_band_eV": 1.42, "below_conduction_band_eV": 0.23, "kind": "hole localised at the defect"}], "formation_energy_with_fermi_level_at_valence_band_top_eV": {"0": null, "-1": 2.46, "-2": 3.88}, "formation_energy_with_fermi_level_in_mid_gap_eV": null, "growth_for_these_energies": {"favours_the_defect": "most", "chemical_potentials_from_elements_at_0_K_eV": {"Cu": -0.09, "Al": -0.54}, "in_equilibrium_with": ["the phases into which the crystal would decompose, in its place", "elemental Sb", "solid Cu₉Al₄ from the Materials Project", "solid AlSb from the Materials Project"]}, "unpaired_electrons": {"0": 2, "-1": 1, "-2": 0}, "capture_of_a_carrier": {"charge_before": -1, "captures": "electron", "zero_phonon_line_eV": 0.23, "relaxation_energy_eV": 0.11, "mean_phonon_energy_meV": 37, "huang_rhys_factor": 3.0, "classical_barrier_to_nonradiative_capture_eV": 0.03, "emission_peak_if_radiative_eV": null, "emission_width_at_300_K_eV": null}}, "bader_charges": {"method": "Bader's partition of r²SCAN's density in our DFT code, on VASP's structures and spins, in units of e. They are usually much smaller than formal charges.", "by_the_cell's_charge": {"0": {"guest": 0.22, "atom_that_it_replaces": 2.07, "nearest_neighbours": [{"element": "Sb", "count": 1, "mean_charge": -1.37, "in_the_perfect_crystal": -1.97}, {"element": "As", "count": 3, "mean_charge": -1.72, "in_the_perfect_crystal": -2.09}]}, "−2": {"guest": 0.16, "atom_that_it_replaces": 2.07, "nearest_neighbours": [{"element": "Sb", "count": 1, "mean_charge": -1.71, "in_the_perfect_crystal": -1.97}, {"element": "As", "count": 3, "mean_charge": -1.88, "in_the_perfect_crystal": -2.09}]}}}, "second_code": {"method": "Our DFT code repeated the stable states in r²SCAN as single points on VASP's structures and spins, with its own PAW files and its own energies of the elements. It then searched each for a lower electronic state, with the spin free and the atoms held. The structures, the band edges, any change in a larger supercell and any hydrogen-like estimate are taken from the first calculation, so those aren't checked. For a localised carrier only the closed shell at its structure was repeated, since its energy is taken from that.", "levels_above_valence_band": {"(−1/−2)": {"VASP_eV": 1.42, "dft_eV": 1.41, "difference_as_percent_of_the_gap": -0.8}}, "search_by_charge": {"0": "It found no state more than 0.05 eV lower.", "−2": "It found no state more than 0.05 eV lower."}}}, "HSE06": {"method": {"name": "HSE06 supercell at one k-point, with the atoms relaxed from where r²SCAN left them after a search in PBEsol, and corrected for its size, with r²SCAN's changes of energy in a larger supercell of 128 atoms at four k-points", "program": "Our DFT code, after the semilocal runs in VASP 6.6.1, with our own scripts for the search, the relaxations and the size correction", "known_error": "As it's run here, against 45 measured levels of 3d metals on a site (19 in Si or Ge), this method was 0.18 eV off on average, or 16% of the gap (101% at worst), where guessing mid-gap is 24% off. Any that it didn't find in the gap (7) count as at its edge. That missed our pass mark, since it often mistook the change from one guest to another. As it's run here, 30 levels of 3d metals were 0.18 eV from measured ones on average, or 21% of their mean depth. Any that it didn't find in the gap (5) count as at its edge. The tests of the method as it's run here weren't blind: the calculation, and our rules for which values count, were refined after results on those cases had been seen, though nothing was fitted to them. It usually binds a localised hole less deeply than the study in r²SCAN does."}, "values": {"host_band_gap_eV": 1.66, "stable_charges": null, "transition_levels": [{"charges": "+1/0", "above_valence_band_eV": null, "below_conduction_band_eV": null}, {"charges": "0/-1", "above_valence_band_eV": null, "below_conduction_band_eV": null}, {"charges": "-1/-2", "above_valence_band_eV": 1.26, "below_conduction_band_eV": 0.4}]}}, "DD-RSH-CAM": {"method": {"name": "DD-RSH-CAM supercell at one k-point, with the atoms relaxed from where r²SCAN left them after a search in PBEsol, and corrected for its size, with r²SCAN's changes of energy in a larger supercell of 128 atoms at four k-points", "program": "Our DFT code, after the semilocal runs in VASP 6.6.1, with our own scripts for the search, the relaxations and the size correction", "known_error": "As it's run here, against 42 measured levels of 3d metals on a site (19 in Si or Ge), this method was 0.23 eV off on average, or 19% of the gap (89% at worst), where guessing mid-gap is 24% off. Any that it didn't find in the gap (7) count as at its edge. That missed our pass mark, since it often mistook the change from one guest to another. It gave no value for 3 more. As it's run here, 27 levels of 3d metals were 0.44 eV from measured ones on average, or 51% of their mean depth. We count that as a miss. Any that it didn't find in the gap (7) count as at its edge. It gave no value for 3 more, which may be the harder ones. The tests of the method as it's run here weren't blind: the calculation, and our rules for which values count, were refined after results on those cases had been seen, though nothing was fitted to them. Localised holes have come out over 1 eV too deep, which for Li in MgO is over 150% of the measured depth."}, "values": {"host_band_gap_eV": 1.78, "stable_charges": null, "transition_levels": [{"charges": "+1/0", "above_valence_band_eV": null, "below_conduction_band_eV": null}, {"charges": "0/-1", "above_valence_band_eV": null, "below_conduction_band_eV": null}, {"charges": "-1/-2", "above_valence_band_eV": 1.31, "below_conduction_band_eV": 0.48}]}}}, "explaining_quantities": {"about": "These are for the first supercell, and the charges that came out stable, except those whose energy is only an estimate. Each functional relaxes from the last one's structure, and stops once it's predicted to gain under 8 meV more (16 in r²SCAN, after its first step), so distances may be a few hundredths of an Å off its own minimum, or still the last one's. One k-point can split bonds that should be equal, by as much as 6% for a soft centre in a narrow gap, and so a splitting of that size doesn't show a real distortion. A guest's move off its site may be false too. Orbitals are Kohn–Sham ones at the supercell's one k-point, which misses the band edges, and count from that functional's own valence-band top with no correction for the cell's charge, so they aren't transition levels. The nearest atoms needn't all be bonded.", "host_band_edges_on_r²SCAN's_structure_with_the_mean_potentials_aligned": {"r²SCAN": {"valence_band_top_eV": 0.0, "conduction_band_bottom_eV": 1.37}, "HSE06": {"valence_band_top_eV": -0.25, "conduction_band_bottom_eV": 1.4}}, "host_static_permittivity_in_r²SCAN_principal_values": [10.5, 10.5, 10.5], "r²SCAN": {"moments_and_shares": "within VASP's atomic spheres", "nearest_atoms_of_the_replaced_atom_Å": {"As": [2.46, 2.46, 2.46], "Sb": [2.59]}, "by_charge": {"0": {"is_settled": false, "nearest_atoms_Å": {"As": [2.36], "Sb": [2.56]}, "guest_off_its_site_Å": 0.14, "largest_move_of_a_host_atom_Å": 0.17, "the_cell's_moment_μB": 2, "moment_on_the_guest_μB": 0.3, "highest_filled_orbital": {"eV": 0.18, "percent_on_the_guest": 21}, "lowest_empty_orbital": {"eV": 0.29, "percent_on_the_guest": 26}}, "-1": {"nearest_atoms_Å": {"As": [2.38, 2.38, 2.38], "Sb": [2.56]}, "guest_off_its_site_Å": 0.14, "largest_move_of_a_host_atom_Å": 0.17, "percent_of_the_trapped_carrier_on_the_guest": 40}, "-2": {"nearest_atoms_Å": {"As": [2.37, 2.38, 2.38], "Sb": [2.53]}, "guest_off_its_site_Å": 0.11, "largest_move_of_a_host_atom_Å": 0.17, "the_cell's_moment_μB": 0, "highest_filled_orbital": {"eV": 0.83, "percent_on_the_guest": 42}, "lowest_empty_orbital": {"eV": 1.95, "percent_on_the_guest": 4}}}}, "HSE06": {"moments_and_shares": "Hirshfeld's and Voronoi's, in our DFT code", "nearest_atoms_of_the_replaced_atom_Å": {"As": [2.46, 2.46, 2.46], "Sb": [2.58]}, "by_charge": {"+1": {"is_settled": false, "nearest_atoms_Å": {"As": [2.36, 2.41, 2.41], "Sb": [2.59]}, "guest_off_its_site_Å": 0.22, "largest_move_of_a_host_atom_Å": 0.21, "the_cell's_moment_μB": 1, "moment_on_the_guest_μB": 0.1, "highest_filled_orbital": {"eV": -0.07, "percent_on_the_guest": 5}, "lowest_empty_orbital": {"eV": 0.37, "percent_on_the_guest": 11}}, "0": {"is_settled": false, "nearest_atoms_Å": {"As": [2.38, 2.38, 2.38], "Sb": [2.59]}, "guest_off_its_site_Å": 0.2, "largest_move_of_a_host_atom_Å": 0.19, "the_cell's_moment_μB": 0, "highest_filled_orbital": {"eV": 0.03, "percent_on_the_guest": 8}, "lowest_empty_orbital": {"eV": 0.7, "percent_on_the_guest": 16}}, "-1": {"is_settled": false, "nearest_atoms_Å": {"As": [2.39, 2.39, 2.39], "Sb": [2.57]}, "guest_off_its_site_Å": 0.15, "largest_move_of_a_host_atom_Å": 0.16, "the_cell's_moment_μB": 1, "moment_on_the_guest_μB": 0.21, "highest_filled_orbital": {"eV": 0.29, "percent_on_the_guest": 12}, "lowest_empty_orbital": {"eV": 1.15, "percent_on_the_guest": 21}}, "-2": {"is_settled": false, "nearest_atoms_Å": {"As": [2.38, 2.39, 2.39], "Sb": [2.53]}, "largest_move_of_a_host_atom_Å": 0.17, "the_cell's_moment_μB": 0, "highest_filled_orbital": {"eV": 0.69, "percent_on_the_guest": 20}, "lowest_empty_orbital": {"eV": 2.24, "percent_on_the_guest": 1}}}}, "DD-RSH-CAM": {"moments_and_shares": "Hirshfeld's and Voronoi's, in our DFT code", "nearest_atoms_of_the_replaced_atom_Å": {"As": [2.46, 2.46, 2.46], "Sb": [2.58]}, "by_charge": {"+1": {"is_settled": false, "nearest_atoms_Å": {"As": [2.38, 2.44, 2.44], "Sb": [2.62]}, "guest_off_its_site_Å": 0.25, "largest_move_of_a_host_atom_Å": 0.21, "the_cell's_moment_μB": 1, "moment_on_the_guest_μB": 0.07, "highest_filled_orbital": {"eV": -0.09, "percent_on_the_guest": 4}, "lowest_empty_orbital": {"eV": 0.55, "percent_on_the_guest": 8}}, "0": {"is_settled": false, "nearest_atoms_Å": {"Sb": [2.62]}, "guest_off_its_site_Å": 0.21, "largest_move_of_a_host_atom_Å": 0.18, "the_cell's_moment_μB": 0, "highest_filled_orbital": {"eV": 0.01, "percent_on_the_guest": 6}, "lowest_empty_orbital": {"eV": 0.84, "percent_on_the_guest": 13}}, "-1": {"is_settled": false, "nearest_atoms_Å": {"As": [2.41], "Sb": [2.58]}, "guest_off_its_site_Å": 0.16, "largest_move_of_a_host_atom_Å": 0.15, "the_cell's_moment_μB": 1, "moment_on_the_guest_μB": 0.22, "highest_filled_orbital": {"eV": 0.23, "percent_on_the_guest": 9}, "lowest_empty_orbital": {"eV": 1.33, "percent_on_the_guest": 20}}, "-2": {"is_settled": false, "nearest_atoms_Å": {"As": [2.41, 2.41, 2.41], "Sb": [2.55]}, "guest_off_its_site_Å": 0.13, "largest_move_of_a_host_atom_Å": 0.16, "the_cell's_moment_μB": 0, "highest_filled_orbital": {"eV": 0.62, "percent_on_the_guest": 14}, "lowest_empty_orbital": {"eV": 2.36, "percent_on_the_guest": 1}}}}}, "structure": {"host": {"relaxed_in": "r²SCAN", "relaxed_by": "our DFT code", "cell": {"a": 11.485}, "sites": [["Al", "16e", 0.13, 0.13, 0.13], ["Al", "16e", 0.6246, 0.6246, 0.6246], ["Sb", "4a", 0, 0, 0], ["As", "4b", 0.5, 0.5, 0.5], ["As", "24g", 0.5005, 0.25, 0.25]], "starting_structure": "an ordered model of a disordered alloy, made by putting other elements into a structure from the Materials Project or the Crystallography Open Database and relaxing it with the learned potential PET-OMat"}, "defect_in_r²SCAN": {"supercell_vectors_Å": [[0.0, 11.485, 0.0], [-11.485, 0.0, 0.0], [0.0, 0.0, 11.485]], "the_16_nearest_atoms_from_the_guest_by_charge_Å": {"0, not settled": [["As", 1.25, 1.25, -1.56], ["As", 1.22, -1.6, 1.31], ["As", -1.6, 1.22, 1.31], ["Sb", -1.5, -1.5, -1.44], ["Al", 2.63, 2.63, -0.1], ["Al", -0.1, 2.63, 2.67], ["Al", 2.63, -0.1, 2.67], ["Al", -0.13, 2.71, -2.97], ["Al", 2.71, -0.13, -2.97], ["Al", 2.7, -3.01, -0.11], ["Al", -3.01, 2.7, -0.11], ["Al", -0.16, -3.03, 2.77], ["Al", -3.03, -0.16, 2.77], ["Al", -0.07, -3.05, -3.02], ["Al", -3.05, -0.07, -3.02], ["Al", -3.06, -3.05, -0.04]], "-1": [["As", -1.6, 1.26, 1.23], ["As", 1.26, -1.6, 1.23], ["As", 1.25, 1.25, -1.6], ["Sb", -1.47, -1.47, -1.49], ["Al", -0.11, 2.64, 2.62], ["Al", 2.64, -0.12, 2.62], ["Al", 2.64, 2.64, -0.14], ["Al", -2.99, -0.11, 2.71], ["Al", -0.11, -2.99, 2.71], ["Al", -0.1, 2.72, -3.0], ["Al", 2.72, -0.1, -3.0], ["Al", -3.0, 2.74, -0.13], ["Al", 2.74, -3.0, -0.13], ["Al", -3.03, -3.03, -0.1], ["Al", -3.02, -0.06, -3.04], ["Al", -0.06, -3.02, -3.04]], "-2": [["As", 1.27, 1.27, -1.54], ["As", -1.54, 1.29, 1.27], ["As", 1.29, -1.54, 1.27], ["Sb", -1.46, -1.46, -1.47], ["Al", 2.65, 2.65, -0.11], ["Al", -0.11, 2.66, 2.66], ["Al", 2.67, -0.11, 2.66], ["Al", -2.96, -0.08, 2.71], ["Al", -0.08, -2.96, 2.71], ["Al", -0.09, 2.72, -2.97], ["Al", 2.72, -0.09, -2.97], ["Al", -2.96, 2.73, -0.09], ["Al", 2.73, -2.96, -0.09], ["Al", -3.0, -3.0, -0.13], ["Al", -3.01, -0.11, -3.01], ["Al", -0.11, -3.01, -3.01]]}}}, "notes": {"on all the methods": ["Charges from +2 to −4 were calculated, in a supercell of 64 atoms whose images lie 11.5 Å apart. There, at one mean-value k-point, away from Γ, VASP relaxed 72 defect structures with PBEsol, and then, with r²SCAN, the best at each charge that the defect held. A relaxation stops, often at its first step in the second functional, once it is predicted to gain under 4 meV more in the first or 8 meV in the second (16 after its first step), and that gain is counted. One that runs out of steps may have up to 50 meV left. The size correction (after Kumagai and Oba) uses a static permittivity of 10.5. Of the structures in PBEsol, 20 began from random distortions on the reported site, at charges of +2, +1, 0, −1 and −2. Where PBEsol left other forms near the best there, the lowest few were relaxed in r²SCAN too. That stage found no clearly lower state that is counted. Each of two sites of Al had its own search through the charges. The numbers here are for the site Al1, on which the defect costs least in r²SCAN, to within 0.05 eV, at a charge of 0.", "The levels on the other site are only for information, and are from r²SCAN's energies in the first supercell, counted from HSE06's valence-band top. On Al2 it costs 0.37 eV more in mid-gap, and has (0/−1) at 0.01 eV; (−1/−2) at 0.95 eV, though not all of that is settled.", "Only the nearest neighbours are listed, so longer bonds may be left out.", "An element's sites are numbered in the order in which the structure lists them.", "Every value leaves out spin–orbit coupling, which in r²SCAN narrows the host's gap by 0.13 eV (9%).", "The host was relaxed with its symmetry kept. On a coarser k-mesh that both codes took, VASP's gap with the supercell's PAW files differs from our DFT code's in HSE06 by +0.020 eV (+1.2%), and in DD-RSH-CAM by +0.085 eV (+4.8%). The conduction-band bottom is set by our DFT code's gap, so depths below it from VASP's cells would change by as much against VASP's own.", "DD-RSH-CAM's share of exact exchange comes from the electronic permittivity in r²SCAN, and wasn't made self-consistent. Fitted to the screening in the random-phase approximation on r²SCAN's bands, its inverse range is 1.18 Å⁻¹.", "The search can still miss a lower structure. In 91 settled defects of a random sample, twelve further random starting structures at each charge that they held lowered the least energy at some Fermi level by over 0.1 eV in 11, in r²SCAN's first supercell. The median of those falls was 0.4 eV (17% of the gap), and the largest 1.9 eV. Counting unstable charges too, 27 of 424 states fell by over 0.1 eV. This record's values include no such further random structures.", "To scale any error here, 0.1 eV is 6% of this crystal's gap in HSE06. The tests and other runs of ours that the methods' notes cite mostly used earlier builds of the programs."], "on r²SCAN": ["Aligned by the mean electrostatic potential, HSE06's valence-band top lies 0.25 eV below r²SCAN's, and its conduction-band bottom 0.03 eV above r²SCAN's, whose gap is 1.37 eV with the supercell's settings. Unless it is said below, a deep level stays put while those edges move, so its depth changes by that edge's shift.", "With r²SCAN, VASP also relaxed the states that are stable or nearly so in a larger supercell, of 128 atoms whose images lie 16.2 Å apart, and corrected them likewise. That changed their energies by +0.08 eV at 0, +0.07 eV at −1, +0.05 eV at −1 with the hole trapped and +0.03 eV at −2. In that cell they and the perfect crystal were last relaxed with four k-points in place of one, which by itself changed their energies by up to 0.05 eV, except that a state with a trapped or a widely spread carrier kept one, and takes that change from a state without it. The results include those changes, while the structures and the relaxation that follows a capture are the first cell's. Any other charge takes the change of the nearest one that was repeated without a trapped carrier. Counting from the valence-band top, the first cell alone gave (0/−1) unsettled at 0.37 eV; (−1/−2) at 1.44 eV.", "At the level (−1/−2) the hole is localised on and around one Cu (one with 3 As and 1 Sb neighbours). Its energy is taken from the orbital that it empties, in the distorted cell with that orbital filled, since r²SCAN would spread it out, and moves with the valence-band top from r²SCAN to HSE06. At a charge of 0 the hole has a wide orbital made of the band's own states, so that hole's energy is counted from the valence-band top, and moves with it from r²SCAN to HSE06. It isn't clear whether one of its orbitals shifts with a band edge from r²SCAN to HSE06, which leaves its donor level unsettled.", "At a charge of −2, it has 3 As at 2.37 Å and 1 Sb at 2.53 Å, where Al had 3 As at 2.46 Å and 1 Sb at 2.59 Å. At a charge of 0, with two unpaired electrons and 64% of the atoms' spin on one Cu, one Sb and two As, it has 3 As at 2.36 to 2.40 Å and 1 Sb at 2.56 Å, where Al had 3 As at 2.46 Å and 1 Sb at 2.59 Å. At a charge of −1 the defect has the localised hole. 40% of its orbital is on one Cu, with 23% on one Sb and 12% in all on two As nearby. The Cu's 3 bonds to As, of 2.37 Å, lengthen by 0.01 Å, and its bond to Sb, of 2.53 Å, lengthens by 0.03 Å.", "These energies put the crystal 20 meV per atom above its competing phases of other formulas, which is within the functional's error, so it is taken as level with them, which narrows the chemical potentials' range or fixes them.", "At a charge of −1 the defect can capture an electron from the conduction-band bottom, which frees 0.23 eV. The atoms then move, by 1.3 amu^½ Å in mass-weighted distance, and give 0.11 eV to phonons, so the emission peaks at 0.12 eV. Of that relaxation, 0.02 eV is the correction for the cell's size, mostly for the ions' polarisation beyond it. The motion and its forces are only those within the cell. By the forces that set off that motion, the phonons' mean energy is 37 meV, and so the Huang–Rhys factor is 3.0. That makes the band 0.15 eV wide at half its height in the cold, and 0.19 eV at 300 K. The two states' parabolas cross 0.03 eV up, which is the classical barrier to capture without light. Any error in HSE06's gap passes into these energies. Stiff modes rule the phonons' mean energy, so the Huang–Rhys factor is a lower bound. This isn't the light of a transition within Cu's own d or f shells, which wasn't calculated. By these energies so much of what the capture frees goes to phonons that it would hardly give light, so its peak and width are only for information. In our tests of an earlier version of this method in GaN, emission peaks were 0.15 to 0.9 eV too low, or 4 to 26% of its gap. This capture's relaxation rests on one k-point in the first supercell, and has no usable check on more. ", "Where Cu has a partly filled d or f shell, its levels are less sure, since r²SCAN misplaces such a shell.", "These further numbers aren't settled. A state at a charge of +1 isn't counted, since this method can't put a further, loosely held hole on the same footing as the trapped first one. If it is counted, then by r²SCAN's own states, at +2, +1, 0, −1 and −2, without the trapped one, (+1/0) lies 0.12 eV above the valence-band top. A carrier in a wide orbital is counted from its band edge there, and moves with it from r²SCAN to HSE06. The energy of so spread a hole depends on the cell. At its one k-point, the perfect crystal's highest filled level lies 0.14 eV below the valence-band top.", "At a charge of 0 the second hole comes out 1.08 eV less deep than the first, but from plain r²SCAN, which tends to spread such carriers. So that charge may well lie lower, and its energy and levels aren't settled. That charge may be the lowest in mid-gap, so the energy there isn't settled.", "These numbers aren't settled, and are only for information. With the Fermi level at the valence-band top, the formation energy came out at 2.52 eV at a charge of +2 and 2.12 eV at 0. Counted from the valence-band top, the runs put the level (0/−1) at 0.34 eV. In mid-gap the formation energy came out at 1.64 eV.", "The chemical potentials rest on energies at 0 K in r²SCAN, by our DFT code, of the elements, the host and any competing phases, each relaxed within its symmetry and searched for lower magnetic states in small cells. Those phases were picked from lists of known and predicted crystals by earlier calculations and learned potentials' estimates, so one may have been missed. Unmeasured cells that seem to be only the host with a little of the guest weren't counted."], "on HSE06": ["Our DFT code then relaxed the perfect cell and six of the defect's structures in HSE06, on the same lattice. The perfect cell's atoms moved by up to 0.01 Å, which gained 0.00 eV, and the defect's structures were given the same moves beforehand. The valence-band top and the gap of 1.66 eV are HSE06's by our DFT code for the crystal's own cell, whose atoms were relaxed likewise, but on a k-mesh and with its symmetry kept. That widened the gap by 0.01 eV.", "The study in r²SCAN has these doubts. At a charge of 0 the second hole comes out 1.08 eV less deep than the first, but from plain r²SCAN, which tends to spread such carriers. So that charge may well lie lower, and its energy and levels aren't settled. That charge may be the lowest in mid-gap, so the energy there isn't settled. The hybrid started only from its structures, so a level beside a charge of 0 isn't settled here either.", "A carrier is widely spread in the hybrid. In so small a cell such a hole's exchange with itself and the size correction tend to make its level too deep, and it may really be shallow. The levels beside a charge of +1 aren't settled.", "At each structure's end our DFT code searched for a lower electronic state, with the net spin free. The atoms were held in that search, so it can miss a state that is lower only once they have moved. At a charge of 0 the state that counts is that search's, with no net spin, and lies 0.12 eV below the state with two unpaired electrons from which the search began, which is part of its gain on relaxing.", "With r²SCAN, VASP also relaxed the states that are stable or nearly so in a larger supercell, of 128 atoms whose images lie 16.2 Å apart, and corrected them likewise. That changed their energies by +0.08 eV at 0, +0.05 eV at −1 and +0.03 eV at −2. In that cell they and the perfect crystal were last relaxed with four k-points in place of one, which by itself changed their energies by up to 0.05 eV, except that a state with a trapped or a widely spread carrier kept one, and takes that change from a state without it. HSE06 wasn't run in that cell, and its energies at those charges are given the same changes. Any other charge takes the change of the nearest one that was repeated without a trapped carrier. Where its own hole is spread and not trapped, that state takes the change of the one without it.", "As the Fermi level rises through the gap, the defect's charge seems to go from +1 to 0, then −1, then −2. (+1/0) isn't settled, and came out 0.08 eV above the valence-band top and 1.58 eV below the conduction-band bottom. (0/−1) isn't settled, and came out 0.56 eV above the valence-band top and 1.11 eV below the conduction-band bottom. (−1/−2) lies 1.26 eV above the valence-band top and 0.40 eV below the conduction-band bottom.", "Counting from the valence-band top, the study from r²SCAN's energies, in HSE06's gap of 1.65 eV on r²SCAN's structure, has (0/−1) unsettled at 0.34 eV; (−1/−2) at 1.42 eV. That study's energy at a charge of −1 isn't plain r²SCAN's, whose self-interaction tends to spread a carrier. The trapped hole's energy is taken from its orbital, as calculated in the same structure without that carrier. Not all of that study's levels are settled.", "At a charge of −2, it has 3 As at 2.39 Å and 1 Sb at 2.53 Å, where Al had 3 As at 2.46 Å and 1 Sb at 2.58 Å. At a charge of −1, with one unpaired electron and 51% of the atoms' spin on one Sb and one Cu, it has 3 As at 2.39 Å and 1 Sb at 2.57 Å, where Al had 3 As at 2.46 Å and 1 Sb at 2.58 Å. At a charge of 0, it has 3 As at 2.38 Å and 1 Sb at 2.59 Å, where Al had 3 As at 2.46 Å and 1 Sb at 2.58 Å. At a charge of +1, with one unpaired electron and 42% of the atoms' spin on two As and one Cu, it has 3 As at 2.36 to 2.41 Å and 1 Sb at 2.59 Å, where Al had 3 As at 2.46 Å and 1 Sb at 2.58 Å.", "The defect's own relaxation in HSE06 gained 0.03 eV at +2, 0.03 eV at +1, 0.14 eV at 0, 0.01 eV at −1 and 0.01 eV at −2. At a charge of +1 a carrier has a wide orbital, which in so small a cell gains up to 0.09 eV too much by exchange with itself, so it may be bound that much less. With self-interaction taken out, the study in r²SCAN traps a hole 1.42 eV from the valence-band top, at a charge of −1. Methods can differ by half an eV or more on such a carrier, even on one structure.", "The following capture's numbers are only for information, and aren't settled, since its level isn't. At a charge of 0 the defect can capture an electron from the conduction-band bottom, which frees 1.11 eV. The atoms then move, by 1.4 amu^½ Å in mass-weighted distance, and give 0.12 eV to phonons, so the emission peaks at 0.99 eV. Of that relaxation, 0.02 eV is the correction for the cell's size, mostly for the ions' polarisation beyond it. The motion and its forces are only those within the cell. By the forces that set off that motion, the phonons' mean energy is 37 meV, and so the Huang–Rhys factor is 3.2. That makes the band 0.16 eV wide at half its height in the cold, and 0.20 eV at 300 K. The two states' parabolas cross 2.1 eV up, which is the classical barrier to capture without light. Any error in HSE06's gap passes into these energies.", "Where Cu has a partly filled d or f shell, its levels are less sure, since its starting structures and spins come from semilocal functionals, and a hybrid too can misplace such a shell."], "on DD-RSH-CAM": ["Our DFT code then relaxed the perfect cell and six of the defect's structures in DD-RSH-CAM, on the same lattice. The perfect cell's atoms moved by up to 0.01 Å, which gained 0.00 eV, and the defect's structures were given the same moves beforehand. The valence-band top and the gap of 1.78 eV are DD-RSH-CAM's by our DFT code for the crystal's own cell, whose atoms were relaxed likewise, but on a k-mesh and with its symmetry kept. That hardly changed the gap. DD-RSH-CAM's share of exact exchange falls from 100% at short range to 12% at long range, which is the inverse of the crystal's electronic permittivity, and is half way between at 0.4 Å.", "The study in r²SCAN has these doubts. At a charge of 0 the second hole comes out 1.08 eV less deep than the first, but from plain r²SCAN, which tends to spread such carriers. So that charge may well lie lower, and its energy and levels aren't settled. That charge may be the lowest in mid-gap, so the energy there isn't settled. The hybrid started only from its structures, so a level beside a charge of 0 isn't settled here either.", "A carrier is widely spread in the hybrid. In so small a cell such a hole's exchange with itself and the size correction tend to make its level too deep, and it may really be shallow. The levels beside a charge of +1 aren't settled.", "At each structure's end our DFT code searched for a lower electronic state, with the net spin free. The atoms were held in that search, so it can miss a state that is lower only once they have moved. At a charge of 0 the state that counts is that search's, with no net spin, and lies 0.10 eV below the state with two unpaired electrons from which the search began, which is part of its gain on relaxing.", "With r²SCAN, VASP also relaxed the states that are stable or nearly so in a larger supercell, of 128 atoms whose images lie 16.2 Å apart, and corrected them likewise. That changed their energies by +0.08 eV at 0, +0.05 eV at −1 and +0.03 eV at −2. In that cell they and the perfect crystal were last relaxed with four k-points in place of one, which by itself changed their energies by up to 0.05 eV, except that a state with a trapped or a widely spread carrier kept one, and takes that change from a state without it. DD-RSH-CAM wasn't run in that cell, and its energies at those charges are given the same changes. Any other charge takes the change of the nearest one that was repeated without a trapped carrier. Where its own hole is spread and not trapped, that state takes the change of the one without it.", "As the Fermi level rises through the gap, the defect's charge seems to go from +1 to 0, then −1, then −2. (+1/0) isn't settled, and came out 0.16 eV above the valence-band top and 1.62 eV below the conduction-band bottom. (0/−1) isn't settled, and came out 0.59 eV above the valence-band top and 1.19 eV below the conduction-band bottom. (−1/−2) lies 1.31 eV above the valence-band top and 0.48 eV below the conduction-band bottom.", "Counting from the valence-band top, the study from r²SCAN's energies, in HSE06's gap of 1.7 eV, has (0/−1) unsettled at 0.34 eV; (−1/−2) at 1.42 eV. That puts (−1/−2) 0.23 eV below HSE06's conduction-band bottom. That study's energy at a charge of −1 isn't plain r²SCAN's, whose self-interaction tends to spread a carrier. The trapped hole's energy is taken from its orbital, as calculated in the same structure without that carrier. Not all of that study's levels are settled.", "At a charge of −2, it has 3 As at 2.41 Å and 1 Sb at 2.55 Å, where Al had 3 As at 2.46 Å and 1 Sb at 2.58 Å. At a charge of −1, with one unpaired electron and 52% of the atoms' spin on one Sb and one Cu, it has 3 As at 2.41 Å and 1 Sb at 2.58 Å, where Al had 3 As at 2.46 Å and 1 Sb at 2.58 Å. At a charge of 0, it has 3 As at 2.40 Å and 1 Sb at 2.62 Å, where Al had 3 As at 2.46 Å and 1 Sb at 2.58 Å. At a charge of +1, with one unpaired electron and 41% of the atoms' spin on two As and one Cu, it has 3 As at 2.38 to 2.44 Å and 1 Sb at 2.62 Å, where Al had 3 As at 2.46 Å and 1 Sb at 2.58 Å.", "The defect's own relaxation in DD-RSH-CAM gained 0.06 eV at +2, 0.05 eV at +1, 0.14 eV at 0, 0.02 eV at −1 and 0.03 eV at −2. At a charge of +1 a carrier has a wide orbital, which in so small a cell gains up to 0.19 eV too much by exchange with itself, so it may be bound that much less. With self-interaction taken out, the study in r²SCAN traps a hole 1.42 eV from the valence-band top, at a charge of −1. Methods can differ by half an eV or more on such a carrier, even on one structure.", "The following capture's numbers are only for information, and aren't settled, since its level isn't. At a charge of 0 the defect can capture an electron from the conduction-band bottom, which frees 1.19 eV. The atoms then move, by 1.4 amu^½ Å in mass-weighted distance, and give 0.12 eV to phonons, so the emission peaks at 1.07 eV. Of that relaxation, 0.02 eV is the correction for the cell's size, mostly for the ions' polarisation beyond it. The motion and its forces are only those within the cell. By the forces that set off that motion, the phonons' mean energy is 36 meV, and so the Huang–Rhys factor is 3.2. That makes the band 0.15 eV wide at half its height in the cold, and 0.20 eV at 300 K. The two states' parabolas cross 2.4 eV up, which is the classical barrier to capture without light. Any error in DD-RSH-CAM's gap passes into these energies.", "Where Cu has a partly filled d or f shell, its levels are less sure, since its starting structures and spins come from semilocal functionals, and a hybrid too can misplace such a shell.", "The search can miss holes that are trapped on separate anions, and the hybrid was given a further start for them only where its notes say so, on one choice of atoms. So a state with several holes may lie lower than any here, by some tenths of an eV or more, which would move or add levels on the valence band's side."]}, "run_times": ["HSE06 single point, with a search for lower states, in our DFT code, 2 runs (64 atoms): 387 to 634 s each on 8 vCPUs (Intel Xeon).", "HSE06 relaxation, with a search for lower states, in our DFT code, 7 runs (64 atoms): 137 to 1,618 s each on 8 vCPUs (AMD EPYC, Intel Xeon).", "HSE06 band edges of the host in our DFT code, 2 runs (16 atoms): 43 s each on 16 vCPUs (Intel Xeon).", "HSE06 relaxation of the host's own cell in our DFT code (16 atoms): 30 s on 8 vCPUs (AMD EPYC).", "DD-RSH-CAM single point, with a search for lower states, in our DFT code, 2 runs (64 atoms): 509 to 1,302 s each on 8 vCPUs (Intel Xeon).", "DD-RSH-CAM relaxation, with a search for lower states, in our DFT code, 7 runs (64 atoms): 352 to 4,439 s each on 8 vCPUs (AMD EPYC, Intel Xeon).", "DD-RSH-CAM band edges of the host in our DFT code (16 atoms): 89 s on 16 vCPUs (Intel Xeon).", "DD-RSH-CAM relaxation of the host's own cell in our DFT code (16 atoms): 45 s on 8 vCPUs (AMD EPYC).", "HSE06 single point of a reference in our DFT code, 2 runs (1 atoms): 7 to 14 s each on 8 vCPUs (AMD EPYC).", "r²SCAN single point, with a search for lower states, in our DFT code, 4 runs (64 atoms): 37 to 948 s each on 8 vCPUs (AMD EPYC, Intel Xeon).", "r²SCAN single point of a reference in our DFT code, 2 runs (1 atoms): 3 to 4 s each on 8 vCPUs (AMD EPYC)."]}